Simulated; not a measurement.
{"formula": "Ba2NiRuSi2", "space_group": "P-4m2", "property": "Bader charges", "method": {"name": "r²SCAN+rVV10, with Bader's analysis of the density", "program": "our DFT code", "known_error": "In our tests on over 100 crystals, our DFT code's and VASP's mean charges of an element differed by 0.01 e in the median, and by about 0.3 e at most, in perchlorates, where our DFT code's match a calculation with all the electrons."}, "notes": ["A Bader charge is not an oxidation state: in a salt it's usually smaller, and in an alloy it also counts how the atoms share the space.", "Our own script averages the atoms' charges, and gives any maximum of the density on a bond between two like atoms of a non-metal or metalloid to those atoms."], "caution": "Some of these results are doubtful; see the notes after them.", "values": {"mean_charges_e": null}, "structure": {"cell": {"a": 4.008, "c": 9.965}, "sites": [["Ba", "2g", 0, 0.5, 0.2945], ["Ni", "1a", 0, 0, 0], ["Ru", "1b", 0.5, 0.5, 0], ["Si", "2g", 0, 0.5, 0.8808]], "relaxed_in": "r²SCAN+rVV10", "starting_structure": "a calculated one from the Open Quantum Materials Database"}, "ground_state": {"method": "r²SCAN+rVV10", "program": "our DFT code", "energy_above_hull_meV_per_atom": 0, "magnetic_order": "ferromagnetic", "kind_of_order_is_decided_in_this_method": false}, "notes_on_the_results": {"notes": ["A run for this analysis departs from the ground state's: a moment differs by 0.70 μB. So one of the two isn't converged, or they are in different states. For that reason its figures, which follow, don't count as the crystal's values.", "Bader charges, in e, as each element's mean: Ba +0.95, Ni −0.38, Ru −1.24 and Si −0.15.", "The atoms' regions have mean volumes, in Å³, of: Ba 38.4, Ni 14.4, Ru 21.0 and Si 23.9.", "The remaining notes are on the crystal's structure and ground state.", "The magnetic order is undecided, since a rougher run with opposed spins, which are slight within the atomic spheres, ended near or below parallel spins and wasn't followed up. DFT often gives a metal weak moments that the real one lacks, so this one's may not be real."]}, "run_times": {"this_property": ["Our DFT code, r²SCAN+rVV10 single point with Bader charges, 2 runs (6 atoms, 576 k-points, spin-polarised): 2.5 to 2.6 min each on 4 vCPUs (AMD EPYC)."]}}